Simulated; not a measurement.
{"formula": "Sc2Mn3Si", "space_group": "P6_3/mmc", "property": "plasma frequency and Fermi velocity", "method": {"name": "r²SCAN", "program": "The DFT code and BoltzTraP2 26.3.1", "known_error": "In our tests on 28 metals, its plasma frequencies missed the measured ones by 13% in the median and were mostly too high, most of all in the magnets Fe and FeSn, at 1.7 and 2.6 times the measured."}, "notes": ["BoltzTraP2 interpolated the bands from 1281 irreducible k-points. The sums over the Fermi surface are at 300 K, without spin–orbit coupling, averaged over magnetic domains. The plasma frequency is Drude's, unscreened. All electrons are taken to have one mean free path λ, which isn't calculated. Correlations that make electrons heavier are left out.", "These are the figures of the magnetic order that is given, and can change much with that order.", "The remaining notes are on the crystal's structure and ground state.", "r²SCAN can give a metal moments that are too large, or that the real one lacks, and can choose the wrong order.", "r²SCAN's large moments on Mn made several metals' volumes over 5% too large in our tests."], "caution": "The crystal's structure or ground state is in some doubt; see the notes after the results.", "values": {"plasma_frequency_eV": 2.18, "rms_fermi_velocity_1e5_m_per_s": 2.07, "resistivity_times_mean_free_path_1e-16_ohm_m2": 23.6, "lowest_plasma_frequency_eV": 1.67, "highest_plasma_frequency_eV": 2.94, "resistivity_times_mean_free_path_along_best_axis_1e-16_ohm_m2": 14.3, "resistivity_times_mean_free_path_along_worst_axis_1e-16_ohm_m2": 35.0, "spin_polarisation_of_current_percent": 34}, "structure": {"cell": {"a": 5.182, "c": 8.314}, "sites": [["Sc", "4f", "1/3", "2/3", 0.0631], ["Mn", "6h", 0.8311, 0.6622, 0.25], ["Si", "2a", 0, 0, 0]], "relaxed_in": "r²SCAN", "starting_structure": "a calculated one from the Materials Project"}, "ground_state": {"method": "r²SCAN", "program": "dft", "energy_above_hull_meV_per_atom": 39, "magnetic_order": "ferrimagnetic"}, "notes_on_the_results": {"notes": ["The plasma frequency is 1.67 eV in the ab plane and 2.94 along c, with a root mean square of 2.18.", "The resistivity times λ is 35.0 × 10⁻¹⁶ Ω m² in the ab plane and 14.3 along c, with a harmonic mean of 23.6.", "The mean plasma frequency is 1.78 eV for the majority spin and 1.25 eV for the minority spin, which add in squares. In these sums the two spins have 0.33 and 0.35 states per eV and atom, with root-mean-square velocities of 2.43 and 1.67 × 10⁵ m/s. With one relaxation time, the current's spin polarisation is 34%, in favour of the majority spin.", "The remaining notes are on the crystal's structure and ground state.", "A non-collinear magnetic order, of which none was calculated, is likely to be lower.", "In its magnetic order, a distortion strains the crystal by up to 1.9% and shifts atoms by up to 0.03 Å, which is averaged out in the structure that is given."]}, "run_times": {"this_property": ["r²SCAN single point with band energies, 9 runs (12 atoms, 500 k-points, spin-polarised): from 25 s (bands at 78 k-points) to 59 s (bands at 475 k-points) on 16 vCPUs (AMD EPYC), summing to 5.9 min.", "BoltzTraP2, band interpolation and Boltzmann transport, 4 runs (12 atoms, 16 bands): from 5 s (78 irreducible k-points) to 12 s (1,281 irreducible k-points) on 4 vCPUs (AMD EPYC), summing to 29 s.", "Together these used 97 vCPU-minutes."]}}